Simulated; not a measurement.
{"material": "amorphous SiO₂/largely crystalline HfO₂ with an oxide layer of Ca", "family": "dipole layers between amorphous silica and largely crystalline hafnia", "design": {"dopant": "Ca", "codopant": null, "share": 50}, "added_cations_1e14_per_cm2": {"Ca": 7.26}, "method": "Learned potentials made this structure. NEP89 quenched the two films, and PET-MAD relaxed them, and then, with every mass set to 25 u, melted the middle of the stack at 5000 K, held it at 3200 K for 4.5 ps, cooled it to 1400 K in 9 ps and then to 100 K, and relaxed it. r²SCAN at 500 eV (PAW, Γ point, dipole correction) then relaxed it for up to 12 steps, towards 0.12 eV/Å. Atoms tagged 0 stayed where the potentials put them, and those tagged 2 moved as one body. The undoped stacks' and crystalline oxides' values were calculated beforehand in the DFT code, with the same PAW files. A threshold shift is the vacuum step of a blank, which is the same stack with a layer of HfO₂, less this stack's.", "check_against_measurements": "This method missed its check: for six elements, differences between mean shifts were 0.32 V off, where 0.25 was allowed and predicting no change gives 0.44. That supports a large change's direction, and not its size. The other quantities are unchecked. No measured shift was compared for Ca.", "limits": "There is no silicon channel, gate metal or fixed charge, and the layer was put at the interface by hand. The potentials have no explicit long-range electrostatics. PET-MAD's energies favour large dipoles more than r²SCAN's do, so it probably exaggerates differences between layers. The slab's free faces can set its gap. The melt's height is fixed by an assumed volume for each oxide, which the added thickness mostly repeats.", "note": "This is one small glass. Its step scatters from glass to glass by 0.6 to 1.2 V, depending on the layer, so only the mean of many is a prediction. A state's shares are as the DFT code divides it among the atoms, and another division would give other shares.", "zero_of_the_shifts": "The blank only adds HfO₂ to HfO₂, which should shift nothing, yet its vacuum step lies 0.26 ± 0.05 V from that of the stack with no layer, for an unknown cause. So the zero of these shifts is unsure by about that much, and those from the blank were mostly more negative than the measured ones.", "threshold_shift_of_all_cells_V": {"mean": -0.842, "standard_error": 0.079, "cells": 128, "mean_from_the_stack_with_no_layer": -0.578}, "r2SCAN": {"vacuum_step_hafnia_less_silica_eV": -0.504, "slab_gap_eV": 4.234, "highest_filled_state_shares": {"Si": 0.0, "O": 0.96, "Hf": 0.03, "Ca": 0.01}, "lowest_empty_state_shares": {"Si": 0.0, "O": 0.39, "Hf": 0.6, "Ca": 0.0}, "threshold_shift_V": -1.123, "largest_force_left_eV_per_angstrom": 0.118, "dopants": {"Ca": {"effective_coordination_number": 4.89, "oxygen_bond_angstrom": 2.339, "share_of_its_oxygens_on_Si": 0.7, "share_of_its_oxygens_on_Hf": 0.64}}, "Si_O_Si_bridges": 37, "oxygens_on_one_Si": 22, "O_O_bonds": 0}, "structure_from_the_learned_potentials": {"cell_angstrom": [10.5, 10.5, 28.0], "elements": "Si Si O O Si O O Si O Si Si Si O O O O Si Si O O O O Si O O O O O Si O Si O O O O O Si O Si O Si O O O O O O O O O Si O Si Si Si Si O Si O O O O O Si Si O O O O O O Si O O O O O O Hf O O O O O Hf O O Hf O Hf O O Hf O O O Hf Hf O Hf Hf O O Hf O O O O Hf Hf O Hf Hf Hf O O O O Hf O O O O O O O Hf O Hf Hf O O Hf O O O O Hf Hf Hf O Hf O O O Ca O O O O Ca Ca Ca O Ca Ca Ca Ca O O", "tags": "1001111011100101110100101010010110101001110001111110100011100001001110101122122121122222211111211212222112122221212111122211111121222121212111221111111111111111", "positions_angstrom": [[2.552, 4.043, 17.341], [10.06, 7.42, 6.22], [2.42, 7.739, 7.359], [3.301, 8.156, 9.749], [3.759, 8.188, 15.633], [0.658, 3.33, 9.507], [3.07, 4.055, 13.894], [6.4, 3.985, 6.767], [6.2, 1.007, 10.931], [2.748, 2.647, 13.216], [10.354, 2.278, 13.697], [7.18, 6.887, 5.914], [9.618, 8.591, 7.272], [3.513, 5.253, 16.856], [2.889, 2.609, 8.283], [0.156, 9.658, 9.63], [0.708, 3.267, 11.13], [7.533, 4.674, 9.503], [6.654, 5.325, 5.824], [0.285, 4.753, 11.682], [2.307, 5.9, 5.563], [6.117, 7.909, 5.183], [4.997, 5.173, 10.868], [0.992, 3.598, 6.757], [4.342, 3.955, 9.897], [8.722, 7.001, 5.354], [1.009, 6.727, 10.239], [6.251, 1.048, 8.33], [8.091, 9.01, 7.637], [5.648, 4.84, 12.276], [3.432, 8.661, 8.209], [2.148, 0.474, 10.594], [1.442, 1.856, 13.918], [0.709, 1.144, 8.204], [7.338, 3.188, 10.163], [4.889, 4.062, 7.336], [10.174, 6.045, 10.879], [2.571, 5.163, 8.037], [4.986, 8.916, 5.808], [3.639, 6.05, 11.04], [1.464, 0.054, 9.207], [2.22, 7.813, 12.309], [0.806, 8.001, 5.316], [0.138, 6.085, 6.981], [6.625, 2.439, 6.186], [6.994, 1.079, 15.39], [8.655, 1.044, 9.764], [9.434, 6.812, 12.102], [10.195, 2.336, 12.033], [8.933, 5.417, 9.967], [2.505, 7.23, 10.847], [2.778, 10.134, 8.202], [9.142, 9.999, 10.185], [1.266, 2.675, 8.092], [3.678, 4.028, 8.403], [6.469, 0.862, 6.706], [6.284, 5.645, 9.932], [7.132, 2.697, 15.255], [9.463, 1.105, 14.323], [7.447, 4.266, 7.966], [7.717, 10.283, 6.65], [4.834, 8.659, 7.415], [3.55, 8.438, 5.122], [7.112, 1.553, 9.741], [1.484, 5.181, 6.811], [7.299, 7.582, 7.4], [2.22, 3.046, 11.662], [8.057, 9.192, 9.232], [8.939, 9.752, 11.741], [5.354, 0.035, 5.781], [7.408, 2.942, 13.707], [2.321, 7.546, 5.744], [6.992, 9.359, 17.007], [1.381, 3.855, 16.259], [3.579, 4.168, 22.827], [6.024, 7.663, 22.875], [7.735, 0.552, 19.338], [6.344, 5.911, 21.063], [7.461, 0.663, 21.343], [5.915, 3.693, 15.764], [3.623, 5.908, 20.867], [2.337, 7.382, 15.494], [2.675, 7.555, 19.243], [8.878, 9.41, 20.866], [7.461, 4.162, 21.349], [8.832, 7.663, 22.824], [3.578, 0.664, 22.818], [2.212, 7.66, 21.344], [6.019, 0.658, 22.868], [8.685, 10.211, 15.63], [4.687, 0.279, 18.515], [8.966, 8.238, 16.603], [8.515, 9.323, 18.6], [5.03, 4.282, 19.038], [8.825, 0.665, 22.819], [1.576, 9.514, 17.299], [9.972, 4.479, 16.295], [10.126, 5.911, 22.452], [10.164, 8.084, 18.758], [2.212, 4.162, 21.349], [4.877, 9.409, 22.446], [6.343, 2.413, 21.06], [1.098, 9.412, 21.065], [6.517, 4.43, 17.645], [3.737, 9.599, 14.851], [6.023, 4.158, 22.878], [8.161, 5.733, 17.105], [8.871, 2.416, 20.866], [4.874, 5.909, 22.454], [2.209, 0.663, 21.347], [3.622, 2.419, 20.868], [9.215, 6.293, 18.832], [7.464, 7.66, 21.348], [4.479, 2.186, 18.945], [1.093, 5.91, 21.058], [10.404, 9.079, 14.842], [2.402, 4.46, 18.948], [7.65, 7.585, 19.209], [8.454, 2.273, 18.541], [8.83, 4.168, 22.824], [3.625, 9.408, 20.862], [1.092, 2.411, 21.057], [2.274, 0.761, 19.29], [5.756, 6.344, 17.634], [10.157, 3.141, 17.982], [0.244, 5.972, 17.528], [9.144, 7.716, 13.891], [7.7, 9.109, 14.275], [10.124, 9.41, 22.454], [3.945, 6.017, 18.686], [0.774, 7.659, 22.874], [0.768, 0.663, 22.876], [4.874, 2.411, 22.453], [6.358, 2.366, 18.078], [0.772, 4.159, 22.875], [7.89, 4.221, 19.192], [3.581, 7.662, 22.817], [3.088, 9.479, 18.677], [10.123, 2.412, 22.451], [0.552, 7.882, 16.592], [7.635, 6.462, 14.51], [6.914, 7.407, 16.254], [6.348, 9.41, 21.055], [8.871, 5.913, 20.866], [8.232, 3.176, 16.428], [1.643, 5.84, 13.861], [9.369, 0.48, 17.442], [3.811, 1.491, 12.961], [5.096, 7.322, 15.165], [10.312, 6.393, 15.016], [4.932, 5.149, 14.4], [4.023, 1.632, 10.675], [7.467, 0.614, 12.804], [4.141, 8.514, 17.198], [7.975, 4.793, 12.797], [5.221, 0.127, 16.353], [1.086, 1.337, 17.47], [2.347, 10.025, 13.104], [3.28, 2.555, 17.374], [10.058, 3.752, 14.311]]}, "structure_after_r2SCAN": {"cell_angstrom": [10.5, 10.5, 28.0], "elements": "Si Si O O Si O O Si O Si Si Si O O O O Si Si O O O O Si O O O O O Si O Si O O O O O Si O Si O Si O O O O O O O O O Si O Si Si Si Si O Si O O O O O Si Si O O O O O O Si O O O O O O Hf O O O O O Hf O O Hf O Hf O O Hf O O O Hf Hf O Hf Hf O O Hf O O O O Hf Hf O Hf Hf Hf O O O O Hf O O O O O O O Hf O Hf Hf O O Hf O O O O Hf Hf Hf O Hf O O O Ca O O O O Ca Ca Ca O Ca Ca Ca Ca O O", "tags": "1001111011100101110100101010010110101001110001111110100011100001001110101122122121122222211111211212222112122221212111122211111121222121212111221111111111111111", "positions_angstrom": [[2.495, 4.015, 17.09], [10.06, 7.42, 6.22], [2.42, 7.739, 7.359], [3.321, 8.174, 9.731], [3.706, 8.366, 15.308], [0.614, 3.39, 9.412], [2.813, 4.194, 13.759], [6.4, 3.985, 6.767], [6.113, 0.921, 10.89], [2.671, 2.747, 13.121], [10.286, 2.417, 13.51], [7.18, 6.887, 5.914], [9.618, 8.591, 7.272], [3.363, 5.278, 16.568], [2.889, 2.609, 8.283], [0.141, 9.644, 9.604], [0.712, 3.355, 11.022], [7.502, 4.597, 9.516], [6.654, 5.325, 5.824], [0.424, 4.874, 11.539], [2.307, 5.9, 5.563], [6.117, 7.909, 5.183], [4.884, 5.179, 10.893], [0.992, 3.598, 6.757], [4.347, 3.947, 9.885], [8.722, 7.001, 5.354], [0.942, 6.776, 9.993], [6.251, 1.048, 8.33], [8.091, 9.01, 7.637], [5.391, 4.928, 12.36], [3.432, 8.661, 8.209], [2.105, 0.441, 10.604], [1.351, 1.916, 13.742], [0.709, 1.144, 8.204], [7.267, 3.106, 10.125], [4.889, 4.062, 7.336], [10.154, 6.052, 10.701], [2.571, 5.163, 8.037], [4.986, 8.916, 5.808], [3.502, 6.034, 10.912], [1.457, 0.049, 9.2], [2.022, 7.842, 12.133], [0.806, 8.001, 5.316], [0.138, 6.085, 6.981], [6.625, 2.439, 6.186], [6.904, 1.229, 15.088], [8.6, 0.964, 9.905], [9.358, 6.829, 11.85], [10.145, 2.458, 11.855], [8.939, 5.289, 9.873], [2.401, 7.24, 10.708], [2.778, 10.134, 8.202], [9.145, 9.922, 10.203], [1.266, 2.675, 8.092], [3.678, 4.028, 8.403], [6.469, 0.862, 6.706], [6.307, 5.575, 10.079], [7.097, 2.842, 14.934], [9.379, 1.263, 14.126], [7.447, 4.266, 7.966], [7.717, 10.283, 6.65], [4.834, 8.659, 7.415], [3.55, 8.438, 5.122], [7.063, 1.49, 9.752], [1.484, 5.181, 6.811], [7.299, 7.582, 7.4], [2.21, 3.043, 11.514], [8.054, 9.152, 9.236], [8.997, 9.583, 11.763], [5.354, 0.035, 5.781], [7.453, 3.063, 13.4], [2.321, 7.546, 5.744], [6.93, 9.509, 16.731], [1.28, 3.706, 16.102], [3.471, 4.215, 22.507], [5.916, 7.71, 22.554], [7.614, 0.612, 19.03], [6.236, 5.958, 20.742], [7.353, 0.71, 21.022], [5.897, 3.855, 15.426], [3.515, 5.954, 20.546], [2.329, 7.485, 15.168], [2.614, 7.612, 18.9], [8.77, 9.457, 20.546], [7.354, 4.209, 21.028], [8.724, 7.71, 22.503], [3.47, 0.71, 22.498], [2.105, 7.707, 21.024], [5.911, 0.705, 22.547], [8.612, 10.366, 15.418], [4.598, 0.38, 18.302], [8.928, 8.432, 16.327], [8.44, 9.392, 18.321], [5.003, 4.388, 18.736], [8.718, 0.712, 22.499], [1.506, 9.596, 16.946], [9.931, 4.54, 16.063], [10.018, 5.957, 22.131], [10.094, 8.134, 18.458], [2.105, 4.209, 21.028], [4.77, 9.456, 22.126], [6.235, 2.46, 20.74], [0.99, 9.458, 20.744], [6.488, 4.556, 17.327], [3.632, 9.772, 14.54], [5.915, 4.205, 22.558], [8.127, 5.845, 16.804], [8.764, 2.463, 20.546], [4.767, 5.956, 22.134], [2.101, 0.71, 21.027], [3.514, 2.466, 20.548], [9.175, 6.35, 18.538], [7.356, 7.707, 21.028], [4.512, 2.288, 18.692], [0.986, 5.957, 20.737], [10.365, 9.291, 14.52], [2.352, 4.456, 18.683], [7.583, 7.634, 18.882], [8.365, 2.345, 18.273], [8.722, 4.215, 22.504], [3.518, 9.455, 20.542], [0.984, 2.458, 20.737], [2.084, 0.772, 18.979], [5.634, 6.419, 17.23], [10.031, 3.298, 17.784], [0.227, 6.051, 17.205], [9.098, 8.015, 13.498], [7.607, 9.296, 14.057], [10.017, 9.457, 22.133], [3.865, 6.061, 18.38], [0.666, 7.706, 22.554], [0.661, 0.71, 22.556], [4.767, 2.458, 22.133], [6.313, 2.461, 17.73], [0.665, 4.206, 22.554], [7.786, 4.31, 18.898], [3.474, 7.708, 22.496], [2.993, 9.562, 18.362], [10.016, 2.458, 22.131], [0.484, 7.962, 16.26], [7.617, 6.728, 14.207], [6.872, 7.576, 15.913], [6.241, 9.456, 20.734], [8.764, 5.96, 20.546], [8.183, 3.285, 16.126], [1.456, 5.983, 13.524], [9.307, 0.62, 17.208], [3.824, 1.679, 12.949], [5.062, 7.54, 14.841], [10.241, 6.645, 14.696], [4.546, 5.326, 14.471], [3.987, 1.612, 10.711], [7.412, 0.74, 12.7], [4.088, 8.715, 16.863], [7.667, 5.1, 12.671], [5.123, 0.31, 16.097], [0.997, 1.417, 17.155], [2.031, 10.068, 13.022], [3.323, 2.589, 17.097], [10.067, 3.907, 14.098]]}, "run_times": ["melt and quench of 2 cells with the learned potential PET-MAD, 64 runs (160 atoms): 2,224 to 5,007 s each on 4 vCPUs (AMD EPYC, Intel Xeon).", "r²SCAN relaxation, 128 runs (160 atoms): 94 to 841 s each on 16 vCPUs (AMD EPYC, Intel Xeon).", "HSE06 single point, 4 runs (160 atoms): 440 to 697 s each on 16 vCPUs (AMD EPYC, Intel Xeon)."]}